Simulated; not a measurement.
{"series": "Loss of I from VIₙ as a radical, in the gas", "what_changes": "the number of ligands, n", "about": "These values are gathered from the members' own records, and the series may have further members that aren't given here. A pair of members is compared in the methods that have both. The methods disagree on it if two put it in opposite orders, each by more than any stated margin, and it's otherwise too close to tell if one is within that margin. Signs are counted likewise. A percentage is null where the mean size is within the margin. Agreement between methods doesn't show that they're right.", "quantities": [{"quantity": "the reaction's enthalpy at 298 K, in kJ/mol", "methods_and_checks": ["Single points, in Gaussian bases, on PBE0-D3(BJ) structures, with shared vibrational and spin–orbit terms. CCSD(T) is in a triple-zeta basis, with MP2's correction to quadruple zeta. A member may never have been made. The check that follows covers only the members that are marked as within it. On 30 measured transition metals' bond enthalpies (nearly all to F, Cl or methyl, and none of them to Zr or Hf), ωB97M-V is off by a mean of 18 kJ/mol (4.8%), and passes the marks that were set beforehand."], "members": [{"member": "VI4", "note": "It's within the check. ωB97M-V's reaction energy is 56 kJ/mol below CCSD(T)'s 216 (both electronic), so the main value is unsure. The DFT code warned of VI4 in CCSD(T) (reference not lowest), so that method's value is less sure. The DFT code warned of VI3 in CCSD(T) (large singles, reference not lowest), so that method's value is less sure.", "ωB97M-V": 129.0, "PBE0-D3(BJ)": 168.6, "r²SCAN-D4": 203.2, "ωB97M(2)": 228.6, "CCSD(T)": 185.4}, {"member": "VI3", "note": "It's within the check. ωB97M-V's reaction energy is 37 kJ/mol below CCSD(T)'s 238 (both electronic), so the main value is unsure. The DFT code warned of VI3 in CCSD(T) (large singles, reference not lowest), so that method's value is less sure. The DFT code warned of VI2 in CCSD(T) (reference not lowest), so that method's value is less sure.", "ωB97M-V": 170.5, "PBE0-D3(BJ)": 200.4, "r²SCAN-D4": 224.4, "ωB97M(2)": 209.8, "CCSD(T)": 207.1}, {"member": "VI2", "note": "It's within the check. ωB97M-V's reaction energy is 35 kJ/mol below CCSD(T)'s 369 (both electronic), so the main value is unsure. The DFT code warned of VI2 in CCSD(T) (reference not lowest), so that method's value is less sure. CCSD(T) is unsure for VI, whose T1 diagnostic is 0.061.", "ωB97M-V": 301.7, "PBE0-D3(BJ)": 312.3, "r²SCAN-D4": 316.7, "ωB97M(2)": 329.0, "CCSD(T)": 337.2}, {"member": "VI", "note": "It's within the check. The methods disagree on the spin of V: the sextet is lower in PBE0-D3(BJ) and r²SCAN-D4. Every value is for the quartet. CCSD(T) is unsure for VI, whose T1 diagnostic is 0.061.", "ωB97M-V": 279.3, "PBE0-D3(BJ)": 329.7, "r²SCAN-D4": 346.4, "ωB97M(2)": 286.2, "CCSD(T)": 271.3}], "agreement": {"margin": 4.0, "all methods": {"on_each_member's_sign": {"agree": 4, "disagree": 0}, "on_each_pair's_order": {"agree": 4, "disagree": 2}}, "PBE0-D3(BJ) against ωB97M-V": {"on_each_member's_sign": {"agree": 4, "disagree": 0}, "on_each_pair's_order": {"agree": 5, "disagree": 1}, "mean_difference": 32.6, "mean_absolute_difference_as_percent_of_the_mean_size": 14.8, "mean_absolute_difference_in_changes_between_members_as_percent_of_their_mean_size": 20.6}, "r²SCAN-D4 against ωB97M-V": {"on_each_member's_sign": {"agree": 4, "disagree": 0}, "on_each_pair's_order": {"agree": 5, "disagree": 1}, "mean_difference": 52.5, "mean_absolute_difference_as_percent_of_the_mean_size": 23.9, "mean_absolute_difference_in_changes_between_members_as_percent_of_their_mean_size": 30.4}, "ωB97M(2) against ωB97M-V": {"on_each_member's_sign": {"agree": 4, "disagree": 0}, "on_each_pair's_order": {"agree": 5, "disagree": 1}, "mean_difference": 43.3, "mean_absolute_difference_as_percent_of_the_mean_size": 19.7, "mean_absolute_difference_in_changes_between_members_as_percent_of_their_mean_size": 46.3}, "CCSD(T) against ωB97M-V": {"on_each_member's_sign": {"agree": 4, "disagree": 0}, "on_each_pair's_order": {"agree": 6, "disagree": 0}, "mean_difference": 30.1, "mean_absolute_difference_as_percent_of_the_mean_size": 15.5, "mean_absolute_difference_in_changes_between_members_as_percent_of_their_mean_size": 31.0}}}, {"quantity": "the length of the bond that breaks, in Å", "methods_and_checks": ["Relaxed in PBE0-D3(BJ), in the DFT code. On 33 measured gas-phase bond lengths, PBE0-D3(BJ) is off by a mean of 0.009 Å (0.5%), and passes the marks that were set beforehand."], "members": [{"member": "VI4", "PBE0-D3(BJ)": 2.486}, {"member": "VI3", "PBE0-D3(BJ)": 2.513}, {"member": "VI2", "PBE0-D3(BJ)": 2.552}, {"member": "VI", "PBE0-D3(BJ)": 2.577}]}]}